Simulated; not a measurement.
{"formula": "LiLaP4O12", "space_group": "C2/c", "property": "infrared spectrum", "method": {"name": "r²SCAN, from the harmonic vibrations at Γ and the Born charges", "program": "dft", "known_error": "In our tests of r²SCAN on 200 measured infrared and Raman lines of 41 crystals, half of the frequencies were within 1.6% and nine in ten within 7%, soft ones worst, but no intensity was compared with a measurement."}, "notes": ["By symmetry, the optical modes are 26Ag + 28Bg, seen in Raman spectra alone; and 25Au + 26Bu, seen in infrared spectra alone.", "Only a few kinds of bond are examined in naming a mode's motion, so it may also stretch others.", "The lines are at their harmonic, transverse frequencies. Stability away from Γ wasn't calculated. Intensities are areas, averaged over directions and for a mole of the formula as it's written. A relative one has the largest as 100, and is null where symmetry forbids the line. Brackets give the direction of the field that is absorbed. Only the main shares of the kinetic energy are given.", "The remaining notes are on the crystal's structure and ground state.", "The gap in r²SCAN is typically 20 to 30% too narrow, by our tests."], "caution": "Some of these results are doubtful; see the notes after them.", "values": {"infrared_active_lines": 51, "strongest_line_cm-1": 1231, "its_intensity_km_per_mol": 2781, "total_intensity_km_per_mol": 13730, "highest_polar_longitudinal_frequency_cm-1": 1328, "lines": [{"frequency_cm-1": 63, "symmetry": "Bg", "relative_intensity": null, "raman_active": true, "kinetic_energy": "La 53%, O 30%, P 17%"}, {"frequency_cm-1": 76, "symmetry": "Ag", "relative_intensity": null, "raman_active": true, "kinetic_energy": "O 45%, La 30%, P 24%"}, {"frequency_cm-1": 79, "symmetry": "Bg", "relative_intensity": null, "raman_active": true, "kinetic_energy": "O 58%, P 30%"}, {"frequency_cm-1": 90, "symmetry": "Bu (⊥ b)", "relative_intensity": 0, "raman_active": false, "kinetic_energy": "O 74%"}, {"frequency_cm-1": 102, "symmetry": "Bg", "relative_intensity": null, "raman_active": true, "kinetic_energy": "O 62%, La 29%"}, {"frequency_cm-1": 106, "symmetry": "Ag", "relative_intensity": null, "raman_active": true, "kinetic_energy": "O 78%, P 22%"}, {"frequency_cm-1": 115, "symmetry": "Bg", "relative_intensity": null, "raman_active": true, "kinetic_energy": "O 72%, P 16%"}, {"frequency_cm-1": 118, "symmetry": "Ag", "relative_intensity": null, "raman_active": true, "kinetic_energy": "La 49%, O 34%, P 16%"}, {"frequency_cm-1": 122, "symmetry": "Au (∥ b)", "relative_intensity": 2, "raman_active": false, "kinetic_energy": "O 57%, La 24%, P 19%"}, {"frequency_cm-1": 125, "symmetry": "Bu (⊥ b)", "relative_intensity": 0, "raman_active": false, "kinetic_energy": "O 82%"}, {"frequency_cm-1": 126, "symmetry": "Bg", "relative_intensity": null, "raman_active": true, "kinetic_energy": "O 63%, P 21%, La 15%"}, {"frequency_cm-1": 141, "symmetry": "Au (∥ b)", "relative_intensity": 0, "raman_active": false, "kinetic_energy": "O 70%, P 21%"}, {"frequency_cm-1": 144, "symmetry": "Ag", "relative_intensity": null, "raman_active": true, "kinetic_energy": "O 76%, P 15%"}, {"frequency_cm-1": 146, "symmetry": "Bu (⊥ b)", "relative_intensity": 2, "raman_active": false, "kinetic_energy": "O 60%, La 27%"}, {"frequency_cm-1": 154, "symmetry": "Au (∥ b)", "relative_intensity": 4, "raman_active": false, "kinetic_energy": "O 58%, La 26%, P 16%"}, {"frequency_cm-1": 156, "symmetry": "Au (∥ b)", "relative_intensity": 0, "raman_active": false, "kinetic_energy": "O 70%, P 22%"}, {"frequency_cm-1": 160, "symmetry": "Bu (⊥ b)", "relative_intensity": 6, "raman_active": false, "kinetic_energy": "O 49%, La 30%, P 20%"}, {"frequency_cm-1": 165, "symmetry": "Bg", "relative_intensity": null, "raman_active": true, "kinetic_energy": "O 61%, P 23%"}, {"frequency_cm-1": 167, "symmetry": "Bu (⊥ b)", "relative_intensity": 4, "raman_active": false, "kinetic_energy": "La 48%, O 39%"}, {"frequency_cm-1": 170, "symmetry": "Ag", "relative_intensity": null, "raman_active": true, "kinetic_energy": "O 65%, P 33%"}, {"frequency_cm-1": 174, "symmetry": "Bg", "relative_intensity": null, "raman_active": true, "kinetic_energy": "O 47%, La 40%"}, {"frequency_cm-1": 184, "symmetry": "Bu (⊥ b)", "relative_intensity": 0, "raman_active": false, "kinetic_energy": "O 81%"}, {"frequency_cm-1": 190, "symmetry": "Ag", "relative_intensity": null, "raman_active": true, "kinetic_energy": "O 78%, P 16%"}, {"frequency_cm-1": 195, "symmetry": "Au (∥ b)", "relative_intensity": 0, "raman_active": false, "kinetic_energy": "O 82%, P 18%"}, {"frequency_cm-1": 197, "symmetry": "Bg", "relative_intensity": null, "raman_active": true, "kinetic_energy": "O 73%"}, {"frequency_cm-1": 206, "symmetry": "Au (∥ b)", "relative_intensity": 0, "raman_active": false, "kinetic_energy": "O 86%"}, {"frequency_cm-1": 210, "symmetry": "Ag", "relative_intensity": null, "raman_active": true, "kinetic_energy": "O 88%"}, {"frequency_cm-1": 257, "symmetry": "Bg", "relative_intensity": null, "raman_active": true, "kinetic_energy": "O 76%"}, {"frequency_cm-1": 269, "symmetry": "Ag", "relative_intensity": null, "raman_active": true, "kinetic_energy": "O 86%"}, {"frequency_cm-1": 269, "symmetry": "Bu (⊥ b)", "relative_intensity": 6, "raman_active": false, "kinetic_energy": "O 75%"}, {"frequency_cm-1": 269, "symmetry": "Au (∥ b)", "relative_intensity": 0, "raman_active": false, "kinetic_energy": "O 89%"}, {"frequency_cm-1": 302, "symmetry": "Bu (⊥ b)", "relative_intensity": 5, "raman_active": false, "kinetic_energy": "O 88%"}, {"frequency_cm-1": 303, "symmetry": "Bg", "relative_intensity": null, "raman_active": true, "kinetic_energy": "O 80%, Li 17%"}, {"frequency_cm-1": 311, "symmetry": "Bg", "relative_intensity": null, "raman_active": true, "kinetic_energy": "O 82%"}, {"frequency_cm-1": 315, "symmetry": "Ag", "relative_intensity": null, "raman_active": true, "kinetic_energy": "O 85%"}, {"frequency_cm-1": 317, "symmetry": "Au (∥ b)", "relative_intensity": 0, "raman_active": false, "kinetic_energy": "O 95%"}, {"frequency_cm-1": 327, "symmetry": "Ag", "relative_intensity": null, "raman_active": true, "kinetic_energy": "O 89%"}, {"frequency_cm-1": 329, "symmetry": "Au (∥ b)", "relative_intensity": 2, "raman_active": false, "kinetic_energy": "O 77%"}, {"frequency_cm-1": 329, "symmetry": "Bu (⊥ b)", "relative_intensity": 3, "raman_active": false, "kinetic_energy": "O 80%"}, {"frequency_cm-1": 340, "symmetry": "Bu (⊥ b)", "relative_intensity": 6, "raman_active": false, "kinetic_energy": "O 66%, Li 19%"}, {"frequency_cm-1": 351, "symmetry": "Bg", "relative_intensity": null, "raman_active": true, "kinetic_energy": "O 58%, Li 24%, P 17%"}, {"frequency_cm-1": 354, "symmetry": "Au (∥ b)", "relative_intensity": 0, "raman_active": false, "kinetic_energy": "O 79%"}, {"frequency_cm-1": 377, "symmetry": "Ag", "relative_intensity": null, "raman_active": true, "kinetic_energy": "O 79%, P 20%"}, {"frequency_cm-1": 382, "symmetry": "Au (∥ b)", "relative_intensity": 1, "raman_active": false, "kinetic_energy": "O 85%"}, {"frequency_cm-1": 389, "symmetry": "Bu (⊥ b)", "relative_intensity": 4, "raman_active": false, "kinetic_energy": "O 50%, Li 41%"}, {"frequency_cm-1": 393, "symmetry": "Bg", "relative_intensity": null, "raman_active": true, "kinetic_energy": "O 59%, Li 30%"}, {"frequency_cm-1": 394, "symmetry": "Bu (⊥ b)", "relative_intensity": 10, "raman_active": false, "kinetic_energy": "O 50%, Li 42%"}, {"frequency_cm-1": 396, "symmetry": "Ag", "relative_intensity": null, "raman_active": true, "kinetic_energy": "O 88%"}, {"frequency_cm-1": 397, "symmetry": "Bg", "relative_intensity": null, "raman_active": true, "kinetic_energy": "Li 49%, O 48%"}, {"frequency_cm-1": 411, "symmetry": "Ag", "relative_intensity": null, "raman_active": true, "kinetic_energy": "O 78%, P 16%"}, {"frequency_cm-1": 427, "symmetry": "Bu (⊥ b)", "relative_intensity": 7, "raman_active": false, "kinetic_energy": "O 77%, Li 17%"}, {"frequency_cm-1": 430, "symmetry": "Bg", "relative_intensity": null, "raman_active": true, "kinetic_energy": "O 93%"}, {"frequency_cm-1": 432, "symmetry": "Au (∥ b)", "relative_intensity": 3, "raman_active": false, "kinetic_energy": "O 73%, P 27%"}, {"frequency_cm-1": 451, "symmetry": "Bg", "relative_intensity": null, "raman_active": true, "kinetic_energy": "O 45%, Li 29%, P 26%"}, {"frequency_cm-1": 454, "symmetry": "Ag", "relative_intensity": null, "raman_active": true, "kinetic_energy": "O 52%, Li 28%, P 19%"}, {"frequency_cm-1": 455, "symmetry": "Bu (⊥ b)", "relative_intensity": 4, "raman_active": false, "kinetic_energy": "O 48%, P 26%, Li 26%"}, {"frequency_cm-1": 466, "symmetry": "Au (∥ b)", "relative_intensity": 5, "raman_active": false, "kinetic_energy": "O 61%, P 23%, Li 16%"}, {"frequency_cm-1": 471, "symmetry": "Ag", "relative_intensity": null, "raman_active": true, "kinetic_energy": "O 52%, P 39%"}, {"frequency_cm-1": 472, "symmetry": "Au (∥ b)", "relative_intensity": 0, "raman_active": false, "kinetic_energy": "O 50%, Li 26%, P 24%"}, {"frequency_cm-1": 494, "symmetry": "Bu (⊥ b)", "relative_intensity": 16, "raman_active": false, "kinetic_energy": "O 68%, P 29%"}, {"frequency_cm-1": 506, "symmetry": "Bg", "relative_intensity": null, "raman_active": true, "kinetic_energy": "O 60%, P 32%"}, {"frequency_cm-1": 508, "symmetry": "Bu (⊥ b)", "relative_intensity": 1, "raman_active": false, "kinetic_energy": "O 60%, P 32%"}, {"frequency_cm-1": 515, "symmetry": "Au (∥ b)", "relative_intensity": 40, "raman_active": false, "kinetic_energy": "O 52%, Li 27%, P 21%"}, {"frequency_cm-1": 520, "symmetry": "Bg", "relative_intensity": null, "raman_active": true, "kinetic_energy": "O 88%"}, {"frequency_cm-1": 526, "symmetry": "Ag", "relative_intensity": null, "raman_active": true, "kinetic_energy": "O 51%, Li 25%, P 23%"}, {"frequency_cm-1": 537, "symmetry": "Bu (⊥ b)", "relative_intensity": 5, "raman_active": false, "kinetic_energy": "O 83%"}, {"frequency_cm-1": 558, "symmetry": "Bg", "relative_intensity": null, "raman_active": true, "kinetic_energy": "O 63%, P 27%"}, {"frequency_cm-1": 566, "symmetry": "Au (∥ b)", "relative_intensity": 8, "raman_active": false, "kinetic_energy": "O 71%, P 28%"}, {"frequency_cm-1": 570, "symmetry": "Ag", "relative_intensity": null, "raman_active": true, "kinetic_energy": "O 71%, P 24%"}, {"frequency_cm-1": 589, "symmetry": "Bu (⊥ b)", "relative_intensity": 0, "raman_active": false, "kinetic_energy": "O 66%, P 31%"}, {"frequency_cm-1": 591, "symmetry": "Ag", "relative_intensity": null, "raman_active": true, "kinetic_energy": "O 81%, P 17%"}, {"frequency_cm-1": 593, "symmetry": "Bg", "relative_intensity": null, "raman_active": true, "kinetic_energy": "O 67%, P 30%"}, {"frequency_cm-1": 594, "symmetry": "Au (∥ b)", "relative_intensity": 0, "raman_active": false, "kinetic_energy": "O 79%, P 18%"}, {"frequency_cm-1": 675, "symmetry": "Au (∥ b)", "relative_intensity": 0, "raman_active": false, "kinetic_energy": "O 63%, P 36%"}, {"frequency_cm-1": 687, "symmetry": "Ag", "relative_intensity": null, "raman_active": true, "kinetic_energy": "O 63%, P 37%"}, {"frequency_cm-1": 721, "symmetry": "Bg", "relative_intensity": null, "raman_active": true, "kinetic_energy": "P 56%, O 44%"}, {"frequency_cm-1": 727, "symmetry": "Bu (⊥ b)", "relative_intensity": 4, "raman_active": false, "kinetic_energy": "P 52%, O 48%"}, {"frequency_cm-1": 744, "symmetry": "Bu (⊥ b)", "relative_intensity": 7, "raman_active": false, "kinetic_energy": "O 52%, P 48%"}, {"frequency_cm-1": 762, "symmetry": "Bg", "relative_intensity": null, "raman_active": true, "kinetic_energy": "O 57%, P 42%"}, {"frequency_cm-1": 795, "symmetry": "Ag", "relative_intensity": null, "raman_active": true, "kinetic_energy": "P 74%, O 25%", "motion": "stretches P–O"}, {"frequency_cm-1": 803, "symmetry": "Au (∥ b)", "relative_intensity": 1, "raman_active": false, "kinetic_energy": "P 72%, O 28%", "motion": "stretches P–O"}, {"frequency_cm-1": 912, "symmetry": "Ag", "relative_intensity": null, "raman_active": true, "kinetic_energy": "O 87%", "motion": "stretches P–O"}, {"frequency_cm-1": 912, "symmetry": "Au (∥ b)", "relative_intensity": 55, "raman_active": false, "kinetic_energy": "O 87%", "motion": "stretches P–O"}, {"frequency_cm-1": 999, "symmetry": "Bu (⊥ b)", "relative_intensity": 20, "raman_active": false, "kinetic_energy": "O 78%, P 22%", "motion": "stretches P–O"}, {"frequency_cm-1": 1005, "symmetry": "Bg", "relative_intensity": null, "raman_active": true, "kinetic_energy": "O 78%, P 22%", "motion": "stretches P–O"}, {"frequency_cm-1": 1022, "symmetry": "Bu (⊥ b)", "relative_intensity": 92, "raman_active": false, "kinetic_energy": "O 77%, P 23%", "motion": "stretches P–O"}, {"frequency_cm-1": 1033, "symmetry": "Bg", "relative_intensity": null, "raman_active": true, "kinetic_energy": "O 73%, P 27%", "motion": "stretches P–O"}, {"frequency_cm-1": 1062, "symmetry": "Ag", "relative_intensity": null, "raman_active": true, "kinetic_energy": "O 94%", "motion": "stretches P–O"}, {"frequency_cm-1": 1062, "symmetry": "Au (∥ b)", "relative_intensity": 2, "raman_active": false, "kinetic_energy": "O 94%", "motion": "stretches P–O"}, {"frequency_cm-1": 1069, "symmetry": "Au (∥ b)", "relative_intensity": 21, "raman_active": false, "kinetic_energy": "O 75%, P 25%", "motion": "stretches P–O"}, {"frequency_cm-1": 1070, "symmetry": "Ag", "relative_intensity": null, "raman_active": true, "kinetic_energy": "O 75%, P 25%", "motion": "stretches P–O"}, {"frequency_cm-1": 1097, "symmetry": "Bg", "relative_intensity": null, "raman_active": true, "kinetic_energy": "O 78%, P 22%", "motion": "stretches P–O"}, {"frequency_cm-1": 1102, "symmetry": "Bu (⊥ b)", "relative_intensity": 8, "raman_active": false, "kinetic_energy": "O 78%, P 22%", "motion": "stretches P–O"}, {"frequency_cm-1": 1110, "symmetry": "Bu (⊥ b)", "relative_intensity": 10, "raman_active": false, "kinetic_energy": "O 79%, P 21%", "motion": "stretches P–O"}, {"frequency_cm-1": 1118, "symmetry": "Bg", "relative_intensity": null, "raman_active": true, "kinetic_energy": "O 77%, P 23%", "motion": "stretches P–O"}, {"frequency_cm-1": 1151, "symmetry": "Au (∥ b)", "relative_intensity": 0, "raman_active": false, "kinetic_energy": "O 71%, P 29%", "motion": "stretches P–O"}, {"frequency_cm-1": 1168, "symmetry": "Ag", "relative_intensity": null, "raman_active": true, "kinetic_energy": "O 69%, P 31%", "motion": "stretches P–O"}, {"frequency_cm-1": 1213, "symmetry": "Bg", "relative_intensity": null, "raman_active": true, "kinetic_energy": "O 56%, P 44%", "motion": "stretches P–O"}, {"frequency_cm-1": 1216, "symmetry": "Bu (⊥ b)", "relative_intensity": 0, "raman_active": false, "kinetic_energy": "O 55%, P 45%", "motion": "stretches P–O"}, {"frequency_cm-1": 1222, "symmetry": "Ag", "relative_intensity": null, "raman_active": true, "kinetic_energy": "O 56%, P 44%", "motion": "stretches P–O"}, {"frequency_cm-1": 1231, "symmetry": "Bu (⊥ b)", "relative_intensity": 100, "raman_active": false, "kinetic_energy": "O 53%, P 47%", "motion": "stretches P–O"}, {"frequency_cm-1": 1234, "symmetry": "Ag", "relative_intensity": null, "raman_active": true, "kinetic_energy": "O 55%, P 45%", "motion": "stretches P–O"}, {"frequency_cm-1": 1236, "symmetry": "Au (∥ b)", "relative_intensity": 22, "raman_active": false, "kinetic_energy": "O 54%, P 46%", "motion": "stretches P–O"}, {"frequency_cm-1": 1244, "symmetry": "Bg", "relative_intensity": null, "raman_active": true, "kinetic_energy": "O 53%, P 47%", "motion": "stretches P–O"}, {"frequency_cm-1": 1309, "symmetry": "Au (∥ b)", "relative_intensity": 2, "raman_active": false, "kinetic_energy": "O 56%, P 44%", "motion": "stretches P–O"}]}, "structure": {"cell": {"a": 16.601, "b": 7.11, "c": 9.929, "beta": 126.52}, "sites": [["Li", "4e", 0, 0.1987, 0.25], ["La", "4e", 0, 0.6968, 0.25], ["P", "8f", 0.1389, 0.0618, 0.1658], ["P", "8f", 0.15, 0.3353, 0.5965], ["O", "8f", 0.0657, 0.0089, 0.2012], ["O", "8f", 0.076, 0.3926, 0.4177], ["O", "8f", 0.115, 0.2237, 0.0529], ["O", "8f", 0.1312, 0.3834, 0.7211], ["O", "8f", 0.1622, 0.1121, 0.5927], ["O", "8f", 0.2431, 0.093, 0.346]], "relaxed_in": "r²SCAN", "starting_structure": "a measured one from the Crystallography Open Database"}, "ground_state": {"method": "r²SCAN", "program": "dft", "energy_above_hull_meV_per_atom": 0, "magnetic_order": "none"}, "notes_on_the_results": {"notes": ["The second strongest line, at 1022 cm⁻¹, is 92% as strong as the strongest, so a small error could make them change places.", "The Born charges, as means over directions and each element's atoms, are 1.09 for Li, 4.23 for La, 3.67 for P and −1.66 for O. A line's dipole needn't follow from the mean Born charges, since their principal values run from −3.40 to −0.90 for O."]}, "run_times": {"this_property": ["r²SCAN DFPT Γ-point phonons, permittivity and Born charges with their ground state (36 atoms, 24 k-points, further k-points of its own for the field's response): 1.7 min on 16 vCPUs (Intel Xeon)."]}}